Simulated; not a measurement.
{"molecule": "Mg(OH)(acac)", "what": "The cross section and rate for the ionisation of (acetylacetonato)(hydroxo)magnesium by electrons, with its polarisability, in the gas", "formula": "C5H8MgO3", "ligands": {"OH": "hydroxo", "acac": "acetylacetonato"}, "about": "Each species is calculated as one molecule in vacuum, in its lowest form found. Molecules are chosen to fill series, and some have never been made.", "series": ["The ions of M(OH)(acac), in the gas", "The ions of Mg(OH)X, in the gas"], "method": {"structure": "The lowest form found of the neutral, a singlet, from starts that the learned potential OrbMol-v2 proposed. It was relaxed in ωB97X-D3(BJ), in PySCF.", "cross_section": "The binary-encounter-Bethe (BEB) model of Kim and Rudd (Phys. Rev. A 50, 3954), a formula with no fitted constant, on the binding and kinetic energies of Hartree–Fock orbitals from PySCF 2.15.1. Those are in def2-TZVP. The level with the largest share (99%) of the orbital that ωB97X-D3(BJ)'s ion lacks is moved to ωB97M-V's vertical ionisation energy, as is any that lies above that, and the others keep Hartree–Fock's energies, which are often too deep. The rates depend strongly on those levels, so they're rougher than the peak. It's the total over all the ions that a collision gives, but leaves out excitation followed by autoionisation. Orbitals of like energies are listed together. Atoms beyond Ne have that basis uncontracted, and SBKJC core potentials, after Huo and Kim (Chem. Phys. Lett. 319, 576). Ionisation from those cores is left out.", "on_G₀W₀'s_levels": "The same sum, on ωB97X-D3(BJ)'s orbitals in that basis, with their binding energies from PySCF's G₀W₀ (density-fitted, by analytic continuation), and with no level moved. Each estimates a band of the photoelectron spectrum, without spin–orbit coupling, though beyond about 20 eV a real band often breaks up into satellites. Levels that DFT puts deeper than 40 eV only keep DFT's energies, and are marked so. A level's make-up is Löwdin's, in the free atoms' orbitals.", "dipole_and_polarisability": "ωB97M-V without its VV10 term, in PySCF, with all electrons in x2c-TZVPPall and diffuse functions. The polarisability is the electronic part alone, from the dipole in small static fields."}, "checks_against_measurements": ["On 13 measured peak cross sections of main-group molecules (etchants, CO2 and halides of Si, Ga, Ge and Sn), BEB on Hartree–Fock's levels is off by a mean of 1.54 Å² (20.6%), and it misses the limits that were set beforehand (20% in values, 50% in their differences, and 85% of those with the right sign). Its mean signed error is -9.8%, and its largest is 3.71 Å². Its differences between related molecules are 38% off, and 10 of the 11 that are clearly not zero have the right sign. On those 13, BEB on G₀W₀'s levels is off by 22.7%, and misses the limits too. On 7 more (alcohols, oxides of nitrogen and C2H2), which are too few to judge, the two are off by 12.5% and 20.6%, or 16.1% and 19.5% with a rough value for SiMe4.", "The rates, and the cross sections away from the peak, aren't checked.", "On 240 measured photoelectron bands up to 20 eV, of 50 small closed-shell molecules with no metal (matched in order), G₀W₀ is off by a mean of 0.24 eV (1.6%) and at most 1.0 eV, which passes the limit of 3% that was set beforehand. On 58 measured first bands of closed shells, many with heavy atoms, G₀W₀ is off by a mean of 0.15 eV (1.3%) and at most 0.5 eV, which passes the limit of 3% that was set beforehand. Radicals' aren't checked.", "On 16 measured polarisabilities (of hydrides, halides, three metallocenes and OsO4), ωB97M-V is off by a mean of 0.31 Å³ (3.6%), which passes the limit of 6% that was set beforehand, as do its trends. It had no case like this one, so this counts as unchecked."], "vertical_ionisation_energy_eV": {"ωB97M-V": 8.95, "PBE0-D3(BJ)": 8.73, "r²SCAN-D4": 8.47, "B2GP-PLYP-D3(BJ)": 9.01, "CCSD(T)": 9.03}, "Hartree–Fock_orbitals_[binding_eV,kinetic_eV,electrons]": [[9.5, 36.9, 2, "moved to the ionisation energy"], [11.4, 55.6, 4], [11.9, 59.6, 2], [13.3, 54.8, 2], [14.0, 48.1, 2], [14.6, 38.8, 2], [15.0, 33.4, 2], [15.6, 36.5, 4], [16.2, 49.2, 2], [16.4, 30.4, 2], [16.6, 46.7, 2], [16.9, 31.5, 2], [18.3, 36.9, 2], [18.7, 49.1, 2], [20.3, 51.7, 2], [22.1, 46.9, 2], [26.3, 37.6, 2], [27.8, 40.1, 2], [29.2, 44.6, 2], [32.9, 72.5, 2], [37.6, 69.8, 4], [306.9, 435.9, 10], [558.4, 794.4, 6]], "BEB_cross_section_Å²": {"10 eV": 0.166, "12 eV": 0.581, "15 eV": 1.75, "20 eV": 4.99, "30 eV": 10.5, "50 eV": 15.6, "70 eV": 17.0, "100 eV": 17.0, "200 eV": 14.1, "500 eV": 8.5, "1000 eV": 5.21}, "its_peak": {"eV": 84, "Å²": 17.2}, "BEB_rate_coefficient_for_Maxwellian_electrons_m³_per_s": {"kT = 2 eV": {"value": 3.4e-16, "with_the_methods'_highest_and_lowest_ionisation_energies": [3.3e-16, 4.3e-16]}, "kT = 3 eV": {"value": 2.7e-15, "with_the_methods'_highest_and_lowest_ionisation_energies": [2.7e-15, 3.1e-15]}, "kT = 5 eV": {"value": 1.9e-14, "with_the_methods'_highest_and_lowest_ionisation_energies": [1.8e-14, 2e-14]}, "kT = 10 eV": {"value": 1e-13, "with_the_methods'_highest_and_lowest_ionisation_energies": [1e-13, 1.1e-13]}}, "on_G₀W₀'s_levels": {"G₀W₀_levels_[binding_eV,kinetic_eV,electrons,make-up]": [[9.1, 42.0, 2, "60% C 2p, 36% O 2p"], [10.2, 55.9, 4, "97% O 2p"], [10.3, 62.8, 2, "69% O 2p, 27% C 2p"], [11.6, 57.3, 2, "72% O 2p"], [12.8, 48.9, 2, "58% O 2p, 28% C 2p"], [13.4, 38.5, 2, "43% C 2p, 33% O 2p"], [14.0, 35.2, 2, "58% C 2p, 31% H 1s"], [14.3, 47.0, 2, "38% C 2p, 37% O 2p"], [14.6, 30.0, 2, "56% C 2p, 36% H 1s"], [14.9, 46.2, 2, "51% C 2p, 35% O 2p"], [15.2, 49.2, 2, "64% O 2p"], [15.3, 30.7, 2, "58% C 2p, 23% H 1s"], [15.6, 31.4, 2, "61% C 2p, 22% O 2p"], [16.5, 35.6, 2, "57% C 2p"], [16.8, 49.4, 2, "44% O 2p, 38% C 2p"], [18.1, 52.1, 2, "44% O 2p"], [19.6, 47.0, 2, "40% C 2p, 27% C 2s"], [22.9, 38.6, 2, "44% C 2s, 30% C 2p"], [24.2, 41.1, 2, "48% C 2s, 22% C 2p"], [25.0, 45.6, 2, "53% C 2s, 22% C 2p"], [28.5, 73.2, 2, "78% O 2s"], [31.8, 70.2, 4, "58% O 2s"], [280.7, 435.5, 10, "99% C 1s", "DFT's"], [522.0, 793.8, 6, "100% O 1s", "DFT's"]], "BEB_cross_section_Å²": {"10 eV": 0.12, "12 eV": 0.875, "15 eV": 2.53, "20 eV": 6.66, "30 eV": 12.9, "50 eV": 18.4, "70 eV": 19.8, "100 eV": 19.6, "200 eV": 15.9, "500 eV": 9.55, "1000 eV": 5.84}, "its_peak": {"eV": 80, "Å²": 19.9}, "BEB_rate_coefficient_for_Maxwellian_electrons_m³_per_s": {"kT = 2 eV": 4.7e-16, "kT = 3 eV": 3.7e-15, "kT = 5 eV": 2.4e-14, "kT = 10 eV": 1.3e-13}, "agreement": "Its first level, at 9.13 eV, is 2% above ωB97M-V's vertical ionisation energy. Its peak is 16% above that on Hartree–Fock's levels, and its rate at kT = 3 eV is 36% above theirs."}, "in_ωB97M-V": {"dipole_moment_D": 4.16, "mean_polarisability_Å³": 14.0}, "atoms_in_ωB97X-D3(BJ)_Å": "Mg 0.000 0.000 0.000; O -0.413 0.858 -1.508; H -0.776 1.587 -2.001; C -0.051 0.100 4.241; C 0.198 -0.418 2.846; O -0.174 0.350 1.897; C 0.806 -1.676 2.670; C 1.089 -2.260 1.418; C 1.741 -3.618 1.359; O 0.832 -1.721 0.291; H 0.285 -0.597 5.019; H -1.128 0.295 4.360; H 0.467 1.064 4.360; H 1.077 -2.238 3.563; H 2.679 -3.538 0.789; H 1.949 -4.034 2.354; H 1.083 -4.303 0.803", "run_times": ["ωB97X-D3(BJ) relaxations of a neutral species, with its vibrations, and its single points in four functionals and with spin–orbit coupling, and its ions at that structure, its Hartree–Fock orbitals and its dipole in small fields, in PySCF (17 atoms): 925 s on 8 vCPUs (Intel Xeon).", "ωB97X-D3(BJ) single points of a neutral and its cation, with the neutral's Hartree–Fock orbitals and G0W0 levels, in PySCF (17 atoms): 131 s on 8 vCPUs (AMD EPYC)."]}